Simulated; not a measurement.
{"formula": "La2MgRh4Sb3", "space_group": "P-4m2", "property": "electric field gradients and quadrupole couplings", "method": {"name": "r²SCAN", "program": "dft", "known_error": "In our tests on 74 crystals, 83 quadrupole couplings of various elements lay typically 10% from the measured ones, and within 25% four times in five, though small ones can be far off."}, "notes": ["The gradients are for atoms at rest. Vzz is the tensor's principal value of largest size. A coupling is the size of eQVzz/h, for the isotope's tabulated quadrupole moment Q (Stone, IAEA, INDC(NDS)-0833, 2021). A site's number counts its element's sites in the structure's order.", "Spin–orbit coupling is left out, which can move the gradients at and beside Sb. In our tests it moved some heavy elements' by next to nothing, and Bi's in Bi₂Se₃ by over half."], "caution": "Some of these results are doubtful; see the notes after them.", "values": {"sites": {"La": {"Vzz_1e21_V_per_m2": 4.2, "asymmetry": 0.48, "isotope": "139La", "quadrupole_coupling_size_MHz": 20.9, "highest_NQR_line_MHz": 4.38}, "Mg": {"Vzz_1e21_V_per_m2": 0.58, "asymmetry": 0.0, "isotope": "25Mg", "quadrupole_coupling_size_MHz": 2.79, "highest_NQR_line_MHz": 0.836}, "Rh1": {"Vzz_1e21_V_per_m2": -3.82, "asymmetry": 0.0}, "Rh2": {"Vzz_1e21_V_per_m2": -1.97, "asymmetry": 0.0}, "Rh3": {"Vzz_1e21_V_per_m2": 11.0, "asymmetry": 0.5}, "Sb1": {"Vzz_1e21_V_per_m2": 0.8, "asymmetry": 0.0, "Vzz_axis": "along c", "isotope": "121Sb", "quadrupole_coupling_size_MHz": 10.5, "highest_NQR_line_MHz": 3.15}, "Sb2": {"Vzz_1e21_V_per_m2": -5.54, "asymmetry": 0.55, "Vzz_axis": "along c (towards a neighbouring Rh)", "isotope": "121Sb", "quadrupole_coupling_size_MHz": 72.8, "highest_NQR_line_MHz": 20.7}}}, "structure": {"cell": {"a": 4.395, "c": 10.98}, "sites": [["La", "2g", 0, 0.5, 0.249], ["Mg", "1a", 0, 0, 0], ["Rh", "1c", 0.5, 0.5, 0.5], ["Rh", "1d", 0, 0, 0.5], ["Rh", "2g", 0, 0.5, 0.8662], ["Sb", "1b", 0.5, 0.5, 0], ["Sb", "2g", 0, 0.5, 0.6325]], "relaxed_in": "r²SCAN", "starting_structure": "a calculated one from the Alexandria database"}, "ground_state": {"method": "r²SCAN", "program": "dft", "energy_above_hull_meV_per_atom": 4, "magnetic_order": "none"}, "notes_on_the_results": {"notes": ["By Löwdin's projections, Sb1's p orbital along the axis of Vzz holds 1.20 electrons, and the two across it 1.30 each on average; Sb2's p orbital along the axis of Vzz holds 1.15 electrons, and the two across it 1.14 each on average. These counts move charge from anions to cations, so they compare only between sites with like neighbours, and to about 0.03 electron. In our tests an imbalance of under 0.2 electron followed the gradient poorly.", "At La, Mg, Rh1, Rh2 and Rh3, a coarser mesh of k-points may change the gradient by up to a quarter, or by 0.04 × 10²¹ V/m² where it is small."]}, "run_times": {"this_property": ["r²SCAN single point with electric field gradients (10 atoms, 1,960 k-points): 35 s on 16 vCPUs (AMD EPYC).", "r²SCAN single point with electric field gradients (10 atoms, 800 k-points): 54 s on 4 vCPUs (AMD EPYC).", "r²SCAN single point (10 atoms, 384 k-points): 44 s on 4 vCPUs (AMD EPYC).", "Together these used 16 vCPU-minutes."]}}